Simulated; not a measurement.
{"formula": "Ca4ZnAl", "space_group": "P4/mmm", "property": "relaxed structure and formation energy", "method": {"name": "r²SCAN", "program": "dft", "known_error": "On alloys and other crystals with few anions or none in our tests, it missed measured formation enthalpies by 0.05 eV per atom and volumes by 1.5% on average. Its competing phases and elements may have used any of our builds. Put on one zero, their energies agreed within 0.13 meV per atom in nine of ten, but about one magnetic run in fifty ended in another state."}, "notes": ["A learned potential took the relaxation's first steps, and DFT finished it. No distortion of lower symmetry was looked for, except any that an order of spins or orbitals brings, so the crystal may be unstable against one.", "The hull is built from a list of measured and predicted phases of these elements, in the same method. Most of those were relaxed by a learned potential and then loosely by DFT, which in a few left the potential's cell as it was.", "The states at the Fermi level are averaged over about 0.1 eV.", "A label such as Ca1 counts that element's sites, in the structure's order.", "The formation energy is relative to fcc Ca, hcp Zn and fcc Al.", "Our list of phases has no other structure of this formula, so none was compared."], "caution": "Some of these results are doubtful; see the notes after them.", "values": {"formation_energy_eV_per_atom": -0.165, "energy_above_hull_meV_per_atom": 33, "cohesive_energy_eV_per_atom": 2.4, "band_gap_eV": 0.0, "states_at_fermi_level_per_eV_per_atom": 0.75, "unenhanced_sommerfeld_coefficient_mJ_per_K2_per_mol_of_atoms": 1.76, "density_g_per_cm3": 2.27, "volume_Å3_per_atom": 30.75, "magnetic_order": "ferromagnetic", "kind_of_order_is_decided_in_this_method": false, "net_moment_μB_per_formula_unit": 0.41, "dimensions_of_bonding": 3, "is_polar": false, "nearest_neighbours_Å": {"Ca–Zn": 3.16, "Ca–Al": 3.22}, "neighbours": {"Ca1": "4 Al at 3.22 Å and 9 Ca (4 at 3.70, 1 at 3.75 and 4 at 4.05 Å)", "Ca2": "4 Zn at 3.16 Å and 9 Ca (1 at 3.55, 4 at 3.70 and 4 at 4.05 Å)", "Zn": "8 Ca at 3.16 Å [cube]", "Al": "8 Ca at 3.22 Å"}, "shortest_distances_of_other_pairs_Å": {"Zn–Zn": 3.7, "Al–Al": 3.7}, "lowest_mixture_of_other_formulas": [{"formula": "Ca5Zn2Al", "space_group": "I4/mcm", "share_of_atoms": 0.444, "formation_energy_eV_per_atom": -0.211, "structure_is_from": "Alexandria"}, {"formula": "Ca8Al3", "space_group": "P-1", "share_of_atoms": 0.407, "formation_energy_eV_per_atom": -0.185, "structure_is_from": "the Materials Project"}, {"formula": "Ca5Zn3", "space_group": "I4/mcm", "share_of_atoms": 0.148, "formation_energy_eV_per_atom": -0.191, "structure_is_from": "the Materials Project"}], "energy_above_that_mixture_meV_per_atom": 33}, "structure": {"cell": {"a": 3.7, "c": 13.479}, "sites": [["Ca", "2g", 0, 0, 0.3611], ["Ca", "2h", 0.5, 0.5, 0.1316], ["Zn", "1a", 0, 0, 0], ["Al", "1d", 0.5, 0.5, 0.5]], "relaxed_in": "r²SCAN", "before_relaxation": {"source": "a calculated one from the Alexandria database", "space_group": "P4/mmm", "cell": {"a": 3.692, "c": 13.517}, "sites": [["Ca", "2g", 0, 0, 0.3602], ["Ca", "2h", 0.5, 0.5, 0.1335], ["Zn", "1a", 0, 0, 0], ["Al", "1d", 0.5, 0.5, 0.5]]}}, "notes_on_the_results": {"notes": ["The relaxed crystal is itself among the listed phases, one from Alexandria.", "The magnetic order is undecided, since the lowest states are too close to rank with confidence. DFT often gives a metal weak moments that the real one lacks, so this one's may not be real."]}, "run_times": {"relaxation_and_ground_state": ["The learned potential PET-MAD, first guess at the structure, which DFT may not use (6 atoms): 11 s on 4 vCPUs (AMD EPYC).", "r²SCAN single point, 10 runs: from 6 s (6 atoms, 196 k-points, light settings) to 37 s (12 atoms, 100 k-points, spin-polarised, light settings) on 4 vCPUs (AMD EPYC), summing to 3.0 min.", "r²SCAN relaxation (6 atoms, 196 k-points, 5 steps): 17 s on 4 vCPUs (AMD EPYC).", "r²SCAN relaxation, 2 runs (6 atoms, 484 k-points, 5 steps): 9 s and 17 s (spin-polarised) on 16 vCPUs (AMD EPYC).", "r²SCAN single point with band energies (6 atoms, 484 k-points, bands at 141 k-points, spin-polarised): 16 s on 16 vCPUs (AMD EPYC).", "Together these used 25 vCPU-minutes."]}}